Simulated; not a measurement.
{"formula": "Ca9Mn2N8", "space_group": "Cm", "property": "magnetic ordering temperature, exchange couplings and magnons", "method": {"name": "r²SCAN fit to collinear orders' energies, with a classical Monte Carlo", "program": "The DFT code and UppASD 6.0.2", "known_error": "On insulators in our tests, it came within a quarter of the measured ordering temperature for 8 of 17, and was mostly too high."}, "notes": ["These values belong to the calculated collinear order, which may well not be the real one, and another order would have others.", "The couplings are from the energies of collinear orders, with the relaxed crystal held. 21 runs were made, in cells of up to 38 atoms. The k-meshes have 36 to 72 points.", "The Curie–Weiss temperature is much rougher than an ordering temperature, and can have the wrong sign where couplings compete.", "For Cr, Mn, Fe and Ni, r²SCAN's couplings are about 1.2 to 2.2 times too strong (judging by Alaei et al., arXiv:2504.15764). Classical spins order too low, which partly hides that in the temperature.", "An element's sites are numbered as they come in the structure.", "The remaining notes are on the crystal's structure and ground state.", "r²SCAN can choose the wrong magnetic order, or give one to a crystal that really has none."], "caution": "Some of these results are doubtful; see the notes after them.", "values": {"curie_temperature_K": null}, "structure": {"cell": {"a": 17.818, "b": 4.921, "c": 7.843, "beta": 110.73}, "sites": [["Ca", "2a", 0, 0, 0], ["Ca", "2a", 0.0532, 0, 0.4375], ["Ca", "2a", 0.141, 0, 0.8742], ["Ca", "2a", 0.2818, 0, 0.6526], ["Ca", "2a", 0.4266, 0, 0.2174], ["Ca", "2a", 0.4965, 0, 0.6744], ["Ca", "2a", 0.6582, 0, 0.2593], ["Ca", "2a", 0.7978, 0, 0.002], ["Ca", "2a", 0.87, 0, 0.47], ["Mn", "2a", 0.2615, 0, 0.2329], ["Mn", "2a", 0.6601, 0, 0.6405], ["N", "2a", 0.1557, 0, 0.1989], ["N", "2a", 0.2835, 0, 0.0332], ["N", "2a", 0.3477, 0, 0.4405], ["N", "2a", 0.5732, 0, 0.4446], ["N", "2a", 0.6472, 0, 0.8379], ["N", "2a", 0.7521, 0, 0.616], ["N", "2a", 0.9319, 0, 0.1993], ["N", "2a", 0.9993, 0, 0.6981]], "relaxed_in": "r²SCAN", "starting_structure": "a calculated one from the Materials Project"}, "ground_state": {"method": "r²SCAN", "program": "dft", "energy_above_hull_meV_per_atom": 84, "magnetic_order": "ferrimagnetic"}, "notes_on_the_results": {"notes": ["The fit is too poor for any of the figures below to be given as a value. Such a misfit comes from couplings of more than two spins, from orbitals that are filled differently in different orders, or from longer couplings than could be fitted.", "They are fitted to E = −Σ J e·e over pairs of unit vectors, so a positive J favours parallel spins. There are 7 couplings, out to 7.8 Å, which take in those of longer bonds. Of the couplings, 4 are too small to tell from none, and taken as none. The fit misses the energies by 24 meV per spin, where those energies span 95 meV per spin. The spins are Mn1 2.4 and Mn2 1.4 μB, by the orders' net moments.", "The chief couplings in meV, each with the first atom's number of such neighbours and how their spins lie: Mn2–Mn2 −49.7 (2 at 4.92 Å, parallel), +34.8 (2 at 7.84 Å, parallel); Mn1–Mn2 +17.1 (2 at 5.00 Å, opposed).", "All of one atom's couplings add up to: Mn1 −34.2, Mn2 −64.0 meV. In such a sum each counts as positive where it favours this order. In the model, parallel spins lie 34 meV per spin below this order, with the structure held.", "Cooled in UppASD, the model ends in a spiral or canted state, 68 meV per spin below this order. In that state the Mn2–Mn2 pairs at 4.92 Å that are parallel in this order have a mean cosine of −0.94, and the Mn1–Mn2 pairs at 5.00 Å that are opposed in this order have a mean cosine of +0.17.", "In a classical Monte Carlo (UppASD) the cooled state orders at 253 K, against 654 K in mean field. That state isn't the collinear order that was calculated. In one direction its order has next to no stiffness, since its layers or chains are hardly coupled or since couplings cancel, and a lone layer or chain of such spins never quite orders. So the Monte Carlo's figure is only an estimate: the temperature at which the order spreads across the finite sample that was simulated, or across one of its layers. Whether and where the real crystal orders would depend on its anisotropy and on quantum fluctuations, which are left out. The Curie–Weiss temperature is +86 K for these classical spins. In a ferrimagnet the Curie–Weiss temperature describes only the susceptibility far above the transition, and says little about the transition itself.", "With the same couplings, quantum spins that all had one S would have mean-field and Curie–Weiss temperatures (S + 1)/S times as large as these classical ones. But the model's moments differ in size, and if the real spins do too, no such factor holds.", "The remaining notes are on the crystal's structure and ground state.", "The crystal's relaxation moved far from the starting structure.", "The crystal's relaxation began in space group C2/m with 19 atoms in the primitive cell, and didn't keep that symmetry.", "Against the structure on which the magnetic orders were first compared, the lowest one's relaxation strains the crystal by up to 1.2% and shifts atoms by up to 0.62 Å.", "Calculated moments can open a gap as narrow as this crystal's in one that is really a metal, as r²SCAN's do in TaSe₂, though a real gap may also be wider."]}, "run_times": {"this_property": ["r²SCAN single point, 21 runs (spin-polarised): from 22 s (19 atoms, 72 k-points) to 1.7 min (38 atoms, 36 k-points) on 16 vCPUs (AMD EPYC), summing to 17 min.", "UppASD, classical Heisenberg Monte Carlo temperature scan with the model's ground state (2 spins and 4 couplings per cell, supercells of some thousands of spins): 72 s on 16 vCPUs (AMD EPYC).", "Together these used 4.8 vCPU-hours."]}}